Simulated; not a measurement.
{"formula": "C3H3KO3", "space_group": "P2_1/c", "property": "Seebeck coefficient against doping and temperature", "of": {"carriers": "holes"}, "method": {"name": "Boltzmann equation at a constant relaxation time, on HSE06's bands with spin–orbit coupling, as our own script fitted them to its levels and r²SCAN's", "program": "The DFT code and BoltzTraP2 26.3.1", "known_error": "In our only tests with gaps over 1 eV in r²SCAN, on three oxides and TiCoSb, whose gaps reach 2.2 eV, it fell short of all 14 measured coefficients, typically by a third. Our checks add no k-points between the lines that a note describes, so a value can occasionally be off by several times what they show, above all where many bands cross near an edge, as in a supercell."}, "notes": ["Each mass is that of one parabolic band with as many holes and the same conductivity or Seebeck coefficient.", "The values without an axis are for grains of all orientations side by side. In so low a symmetry the axes are the conductivity's principal ones, which are found anew at each doping and temperature.", "While one sign of carrier conducts, the coefficient depends on how the relaxation time changes with energy, and not on its length. The second set of values has scattering in proportion to the density of states, which in doped crystals missed measurements by more, nearly always falling short, and sometimes had the wrong sign.", "The highest power factor is sought among the dopings of 10¹⁷ to 10²¹ per cm³ that give the coefficient the carriers' own sign, and leave the Fermi level within 0.5 eV of the gap.", "Doping only moves the Fermi level in the static crystal's bands, which is crude at 10²¹ per cm³. Phonon drag and polarons are left out, and whether the crystal can be so doped or so heated isn't calculated.", "The remaining notes are on the crystal's structure and ground state.", "The gap in r²SCAN+rVV10 is typically 20 to 30% too narrow, by our tests."], "caution": "Some of these results are doubtful; see the notes after them.", "structure": {"cell": {"a": 3.891, "b": 5.828, "c": 21.342, "beta": 95.84}, "sites": [["K", "4e", 0.1712, 0.1291, 0.1934], ["H", "4e", 0.2241, 0.709, 0.0012], ["H", "4e", 0.3224, 0.5789, 0.5617], ["H", "4e", 0.342, 0.2292, 0.9678], ["C", "4e", 0.3772, 0.5738, 0.093], ["C", "4e", 0.391, 0.7463, 0.5435], ["C", "4e", 0.4012, 0.114, 0.343], ["O", "4e", 0.2009, 0.0984, 0.5855], ["O", "4e", 0.3165, 0.1825, 0.8302], ["O", "4e", 0.3326, 0.5594, 0.8095]], "relaxed_in": "r²SCAN+rVV10", "starting_structure": "a measured one from the Crystallography Open Database"}, "values": {"net_doping_per_cm3": [1e+18, 1e+19, 1e+20, 1e+21], "seebeck_coefficient_microvolt_per_K": {"300 K": [773, 575, 376, 175], "600 K": [806, 608, 409, 207], "900 K": [821, 622, 424, 222]}, "seebeck_coefficient_with_scattering_by_density_of_states_microvolt_per_K": {"300 K": [767, 569, 371, 175], "600 K": [807, 609, 410, 209], "900 K": [826, 627, 429, 228]}, "seebeck_coefficient_by_axis_microvolt_per_K": {"best conducting": {"300 K": [764, 566, 367, 165], "600 K": [794, 595, 396, null], "900 K": [null, null, null, null]}, "second": {"300 K": [null, null, null, null], "600 K": [null, null, null, null], "900 K": [null, null, null, null]}, "third": {"300 K": [null, null, null, null], "600 K": [null, null, null, null], "900 K": [null, null, null, null]}}, "conductivity_over_relaxation_time_1e18_per_ohm_m_s": {"300 K": [null, null, null, null], "600 K": [null, null, null, null], "900 K": [null, null, null, null]}, "conductivity_over_relaxation_time_by_axis_1e18_per_ohm_m_s": {"best conducting": {"300 K": [0.003, 0.03, 0.3, 2.7], "600 K": [0.0018, 0.018, 0.18, 1.7], "900 K": [null, null, null, null]}, "second": {"300 K": [null, null, null, null], "600 K": [null, null, null, null], "900 K": [null, null, 0.12, 1.1]}, "third": {"300 K": [null, null, null, null], "600 K": [null, null, null, null], "900 K": [null, null, null, null]}}, "fermi_level_below_the_valence_band_top_eV": {"300 K": [-0.19, -0.13, -0.07, 0.0], "600 K": [-0.41, -0.29, -0.17, -0.05], "900 K": [-0.65, -0.47, -0.29, -0.11]}, "conductivity_mass_in_electron_masses": {"300 K": [null, null, null, null], "600 K": [null, null, null, null], "900 K": [null, null, null, null]}, "seebeck_mass_in_electron_masses": {"300 K": [8.7, 8.7, 8.6, 7.7], "600 K": [5.6, 5.6, 5.6, 5.1], "900 K": [4.2, 4.2, 4.2, 3.9]}, "highest_power_factor_over_relaxation_time_1e10_W_per_m_K2_s": {"300 K": null, "600 K": null, "900 K": null}, "doping_at_that_power_factor_per_cm3": {"300 K": null, "600 K": null, "900 K": null}, "seebeck_coefficient_at_that_power_factor_microvolt_per_K": {"300 K": null, "600 K": null, "900 K": null}, "gap_of_these_bands_eV": 4.18}, "ground_state": {"method": "r²SCAN+rVV10", "program": "dft", "energy_above_hull_meV_per_atom": 174, "magnetic_order": "none"}, "notes_on_the_results": {"notes": ["The holes are so heavy that they may hop rather than move in bands, which the calculation assumes.", "The bands are r²SCAN's, corrected by a fit to HSE06's own levels at 36 k-points. Near the edges the fit misses a point that is left out of it by about 1 meV, on average.", "The bands have a gap of 4.18 eV, against a gap of 2.83 eV in r²SCAN with spin–orbit coupling.", "The sums count the calculated bands' states within 1.2 eV of the band edges, with BoltzTraP2's limit on the Fermi function's argument (fd._FD_XMAX) set to 60. For the second set, our script finds the mean squared velocity at each energy in bins of 0.005 meV, on up to eight randomly shifted k-meshes.", "BoltzTraP2 interpolated the bands from 691 k-points that symmetry leaves distinct, and misses further points near the edges by about 1 meV. The crystal's lattice planes lie up to 21.2 Å apart, so each k-point near a band edge was put on a line of 16 across the zone, at right angles to those planes. As a check, the sums were repeated with lines of half as many, and with a Fourier series that is smoother from one line to the next, each time with other random shifts. That changes the given tables of Seebeck coefficients and conductivities by 5% or less, with a coefficient's size taken as at least 86 μV/K and at most 500. Any that it changes by over 5%, or doesn't give, is null, as is an axis's coefficient wherever its conductivity is. So is any mass or power factor that rests on one, or itself changes by over 10%, or whose best doping isn't settled.", "The remaining notes are on the crystal's structure and ground state.", "Its volume ends 6% smaller than in the measured structure from which it began. The calculation leaves out thermal and zero-point expansion."]}, "run_times": {"this_property": ["r²SCAN single point (40 atoms, 20 k-points): 14 s on 4 vCPUs (AMD EPYC).", "r²SCAN single point (40 atoms, 80 k-points): 12 s on 16 vCPUs (AMD EPYC).", "r²SCAN single point with band energies, 3 runs (40 atoms, 20 k-points): from 7 s (bands at 20 k-points) to 13 s (bands at 61 k-points) on 16 vCPUs (AMD EPYC), summing to 29 s.", "r²SCAN+SOC single point with band energies, 4 runs (40 atoms, 20 k-points): from 15 s (bands at 6 k-points) to 68 s (bands at 74 k-points) on 16 vCPUs (Intel Xeon), summing to 2.6 min.", "Gaussian-process model of a hybrid's correction to the bands, 3 runs: 2 s each on 4 vCPUs (AMD EPYC), summing to 6 s.", "HSE06+SOC single point with band energies, 4 runs (40 atoms, 15 k-points, light settings): from 2.5 min (bands at 6 k-points) to 3.4 min (bands at 9 k-points) on 32 vCPUs (Intel Xeon), summing to 12 min.", "r²SCAN+SOC single point with band energies, 7 runs (40 atoms, 20 k-points): from 68 s (bands at 89 k-points) to 5.0 min (bands at 90 k-points) on 16 vCPUs (Intel Xeon), summing to 17 min.", "BoltzTraP2, band interpolation and Boltzmann transport, 3 runs (40 atoms, 14 bands): from 17 s (351 irreducible k-points) to 78 s (691 irreducible k-points) on 4 vCPUs (AMD EPYC), summing to 2.7 min.", "Together these used 12 vCPU-hours."]}}